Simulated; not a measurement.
{"formula": "Rb5Fe3O6", "space_group": "I-42d", "property": "refractive index and optical absorption", "method": {"name": "r²SCAN+U by independent particles, moved to HSE06's gap, without excitons, local fields, phonons or spin–orbit coupling", "program": "dft", "known_error": "We have no test on magnets, and in our tests on 54 other crystals with direct gaps over 1.2 eV, it missed the refractive index measured below the gap by 3% on average."}, "notes": ["In a magnet one shift for all transitions is crude, and those within an ion's own shell, which colour many such crystals, are missing.", "The onsets share the error of HSE06's gap. In our tests on 44 magnetic insulators of 3d metals, HSE06 missed the measured gap, mostly an edge of absorption, by 0.7 eV on average, and was usually too wide.", "The remaining notes are on the crystal's structure and ground state.", "In our tests on oxides, the gap in r²SCAN with a U missed measured ones by 0.5 eV on average, and was about as often too wide as too narrow.", "r²SCAN+U can choose the wrong magnetic order, or give one to a crystal that really has none."], "caution": "The crystal's structure or ground state is in some doubt; see the notes after the results.", "structure": {"cell": {"a": 8.668, "c": 14.775}, "sites": [["Rb", "4a", 0, 0, 0], ["Rb", "8c", 0, 0, 0.2446], ["Rb", "8d", 0.2856, 0.25, 0.125], ["Fe", "4b", 0, 0, 0.5], ["Fe", "8d", 0.7591, 0.25, 0.125], ["O", "8d", 0.971, 0.25, 0.125], ["O", "16e", 0.0777, 0.1581, 0.4253]], "relaxed_in": "r²SCAN+U (U = 2.5 eV on Fe)", "starting_structure": "a calculated one from the Materials Project"}, "values": {"refractive_index_at_long_wavelengths": 1.82, "electronic_permittivity": 3.3, "refractive_index_at_589_nm": 1.88, "refractive_index_at_589_nm_by_polarisation": {"across c": 1.87, "along c": 1.89}, "birefringence_at_long_wavelengths": 0.012, "birefringence_at_589_nm": 0.016, "abbe_number": 17, "onset_of_direct_absorption_at_1_per_μm_eV": 3.71, "onset_above_band_gap_eV": 0.83, "onset_of_direct_absorption_at_10_per_μm_eV": 3.82, "direct_absorption_at_589_nm_per_μm": 0, "efficiency_of_an_ideal_solar_cell_0.5_μm_thick_by_direct_absorption_percent": 0.5}, "ground_state": {"method": "r²SCAN+U", "program": "dft", "energy_above_hull_meV_per_atom": 3, "magnetic_order": "ferrimagnetic"}, "notes_on_the_results": {"notes": ["Every transition is moved up by 0.83 eV, which makes the least direct gap 3.38 eV, as in HSE06. The band gap in HSE06 is 2.88 eV, and without a phonon or the flip of a spin nothing is absorbed between the two.", "The transition across r²SCAN+U's least direct gap, at Γ, is forbidden or nearly so: its Kane energy 2|p|²/m is under 0.01 eV. The first transition at that point whose mean Kane energy is 1 eV or more lies 0.64 eV higher.", "Direct absorption that is under 1 per μm, but can still matter in a thick piece, begins at the least direct gap of 3.38 eV.", "The polarisations' onsets lie close together: their spread, from where one reaches 1 per μm to where all do, is 0.01 eV.", "Up to 10 eV, the mean ε₂, smoothed by 0.1 eV, has peaks of 2.4 at 4.3 eV, 3.3 at 6.3 eV, 3.1 at 7.4 eV and 2.1 at 8.6 eV.", "Sunlight (AM1.5G) offers 2.6 mA/cm² above the band gap of 2.88 eV, of which a film 500 nm thick on a mirror, with no reflection at its front, absorbs 0.2 by direct transitions. With only the radiative loss of a perfect absorber with that gap, a film's efficiency would be 0.5%.", "The remaining notes are on the crystal's structure and ground state.", "The lowest calculated mixture of competing phases rests on the fitted energy of Fe, with which that metal's compounds are usually off by 0.1 eV for each of its atoms, and seldom by over 0.3. Alloys and other metal-rich compounds of Fe are left out in r²SCAN+U, and one of them might lower the mixture."]}, "run_times": {"this_property": ["HSE06 single point with band energies (28 atoms, 16 k-points, bands at 2 k-points, spin-polarised): 89 s on 16 vCPUs (AMD EPYC).", "HSE06 single point with band energies (28 atoms, 16 k-points, bands at 2 k-points, spin-polarised): 64 s on 32 vCPUs (AMD EPYC).", "PBEsol+U single point, 2 runs (28 atoms, 9 k-points, spin-polarised): 18 to 19 s each on 4 vCPUs (AMD EPYC).", "PBEsol+U search for the lowest filling of the orbitals (28 atoms, 9 k-points, spin-polarised, light settings): 27 s on 4 vCPUs (AMD EPYC).", "r²SCAN+U single point with independent-particle optics (28 atoms, 75 k-points, 269 bands, k·p interpolation between the k-points, spin-polarised): 1.7 min on 16 vCPUs (AMD EPYC).", "r²SCAN+U single point with independent-particle optics (28 atoms, 75 k-points, 1 k-point for the optics, 81 empty bands, spin-polarised): 1.7 min on 16 vCPUs (AMD EPYC).", "Together these used 1.9 vCPU-hours."]}}